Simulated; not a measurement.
{"formula": "C5H6N4OS", "space_group": "C2/c", "property": "Bader charges", "method": {"name": "r²SCAN+rVV10, with Bader's analysis of the density", "program": "our DFT code", "known_error": "In our tests on over 100 crystals, our DFT code's and VASP's mean charges of an element differed by 0.01 e in the median, and by about 0.3 e at most, in perchlorates, where our DFT code's match a calculation with all the electrons."}, "notes": ["Sites are numbered by element in the order of the structure's list, and are given only where an element's atoms differ by 0.05 e or more.", "A Bader charge is not an oxidation state: in a salt it's usually smaller, and in an alloy it also counts how the atoms share the space.", "Our own script averages the atoms' charges, and gives any maximum of the density on a bond between two like atoms of a non-metal or metalloid to those atoms.", "The remaining notes are on the crystal's structure and ground state.", "In a crystal of molecules, the gap in r²SCAN+rVV10 was typically 35 to 45% narrower than by G₀W₀ in our tests."], "values": {"mean_charges_e": {"C": 0.79, "H": 0.44, "O": -1.25, "N": -1.33, "S": -0.04}, "charges_of_unlike_sites_e": {"C1": 0.2, "C2": 1.17, "C3": 1.09, "C4": 0.47, "C5": 1.03, "H1": 0.55, "H2": 0.58, "H3": 0.63, "H4": 0.17, "H5": 0.16, "H6": 0.55, "N1": -1.35, "N2": -1.28, "N3": -1.33, "N4": -1.36}, "mean_basin_volumes_Å3": {"C": 8.0, "H": 3.3, "O": 20.4, "N": 14.5, "S": 31.3}}, "structure": {"cell": {"a": 15.091, "b": 7.566, "c": 12.199, "beta": 102.13}, "sites": [["C", "8f", 0.1142, 0.1306, 0.0442], ["C", "8f", 0.1347, 0.1738, 0.8549], ["C", "8f", 0.1806, 0.383, 0.39], ["C", "8f", 0.1953, 0.0347, 0.0571], ["C", "8f", 0.2401, 0.0137, 0.9683], ["H", "8f", 0.0312, 0.2786, 0.9186], ["H", "8f", 0.0439, 0.467, 0.132], ["H", "8f", 0.1014, 0.3996, 0.5803], ["H", "8f", 0.1053, 0.2372, 0.7756], ["H", "8f", 0.1282, 0.3076, 0.3356], ["H", "8f", 0.2377, 0.0567, 0.7283], ["O", "8f", 0.0574, 0.4069, 0.6305], ["N", "8f", 0.0897, 0.2, 0.9379], ["N", "8f", 0.1827, 0.418, 0.4971], ["N", "8f", 0.2097, 0.0822, 0.8648], ["N", "8f", 0.2479, 0.0502, 0.6466], ["S", "8f", 0.051, 0.1601, 0.1408]], "relaxed_in": "r²SCAN+rVV10", "starting_structure": "a measured one from the Crystallography Open Database"}, "ground_state": {"method": "r²SCAN+rVV10", "program": "our DFT code", "energy_above_hull_meV_per_atom": 126, "magnetic_order": "none"}, "notes_on_the_results": {"notes": ["The remaining notes are on the crystal's structure and ground state.", "Its volume ends 5% smaller than in the measured structure from which it began. The calculation leaves out thermal and zero-point expansion."]}, "run_times": {"this_property": ["Our DFT code, r²SCAN+rVV10 single point with Bader charges (68 atoms, 64 k-points): 46 s on 16 vCPUs (Intel Xeon)."]}}